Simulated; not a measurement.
{"material": "amorphous SiO₂/largely crystalline HfO₂ with an oxide layer of 50% Tc and 50% Yb", "family": "dipole layers between amorphous silica and largely crystalline hafnia", "design": {"dopant": "Tc", "codopant": "Yb", "share": 50}, "added_cations_1e14_per_cm2": {"Tc": 3.63, "Yb": 3.63}, "method": "Learned potentials made this structure. NEP89 quenched the two films, and PET-MAD relaxed them, and then, with every mass set to 25 u, melted the middle of the stack at 5000 K, held it at 3200 K for 4.5 ps, cooled it to 1400 K in 9 ps and then to 100 K, and relaxed it. r²SCAN in VASP at 420 eV (PAW, Γ point, dipole correction) then relaxed it for up to 12 steps, towards 0.12 eV/Å. Atoms tagged 0 stayed where the potentials put them, and those tagged 2 moved as one body. A threshold shift is the vacuum step of a blank, which is the same stack with a layer of HfO₂, less this stack's. The learned potential is poor for open 4f shells, so it melted Lu in place of Yb, and only the DFT relaxation tells the two apart. There Yb is trivalent, with its 4f electrons held in the core, so their levels are left out of the gap. In trials with Tc alone, no chain of bonds joined the silica to the hafnia in 8 of 11 cells. The shift of such a cell is that of two separate faces with the oxide between them, and not of a bonded gate stack. Our DFT code has no PAW file of Eu, Gd or Yb with 4f in the core, so VASP calculated these cells. The undoped ones are our DFT code's.", "check_against_measurements": "This method missed its check: for six elements, differences between mean shifts were 0.32 V off, where 0.25 was allowed and predicting no change gives 0.44. That supports a large change's direction, and not its size. The other quantities are unchecked. No measured shift was compared for Tc. No measured shift was compared for Yb.", "limits": "There is no silicon channel, gate metal or fixed charge, and the layer was put at the interface by hand. The potentials have no explicit long-range electrostatics. PET-MAD's energies favour large dipoles more than r²SCAN's do, so it probably exaggerates differences between layers. The slab's free faces can set its gap. The melt's height is fixed by an assumed volume for each oxide, which the added thickness mostly repeats.", "note": "This is one small glass. Its step scatters from glass to glass by 0.6 to 1.2 V, depending on the layer, so only the mean of many is a prediction. A state's shares are of its weight inside VASP's PAW spheres, and another division would give other shares.", "zero_of_the_shifts": "The blank only adds HfO₂ to HfO₂, which should shift nothing, yet its vacuum step lies 0.26 ± 0.05 V from that of the stack with no layer, for an unknown cause. So the zero of these shifts is unsure by about that much, and those from the blank were mostly more negative than the measured ones.", "r2SCAN": {"vacuum_step_hafnia_less_silica_eV": -1.235, "slab_gap_eV": 1.342, "highest_filled_state_shares": {"O": 0.93, "Si": 0.0, "Hf": 0.06, "Tc": 0.01, "Yb": 0.0}, "lowest_empty_state_shares": {"O": 0.34, "Si": 0.0, "Hf": 0.02, "Tc": 0.6, "Yb": 0.03}, "threshold_shift_V": -0.193, "largest_force_left_eV_per_angstrom": 0.16, "dopants": {"Tc": {"effective_coordination_number": 3.97, "oxygen_bond_angstrom": 1.738, "share_of_its_oxygens_on_Si": 0.06, "share_of_its_oxygens_on_Hf": 0.29}, "Yb": {"effective_coordination_number": 5.11, "oxygen_bond_angstrom": 2.19, "share_of_its_oxygens_on_Si": 0.35, "share_of_its_oxygens_on_Hf": 0.3}}, "Si_O_Si_bridges": 45, "oxygens_on_one_Si": 6, "O_O_bonds": 0}, "structure_from_the_learned_potentials": {"cell_angstrom": [10.5, 10.5, 31.0], "elements": "O Si Si Si O O O Si O O O Si Si O Si O Si Si Si O Si O O Si O O O Si Si O O O O O Si O O Si O O Si O O O O Si O O Si O O O O Si O Si O O O Si Si O O Si O O O O O O O O O O O O O O O Hf O O O Hf O O O Hf O O Hf O Hf O O O O Hf O O O Hf O O Hf O O Hf Hf Hf O O O Hf O Hf O O O O O Hf Hf Hf Hf O O O Hf Hf O O Hf O O O Hf Hf Hf O Hf O O O O Tc O Yb O O O O O O O O Yb O O O O O Yb O O O O Tc Tc O Tc Yb", "tags": "0011110000011011100100011010011000111010011111001101010011111000110111101221211111121212122121112112222112212112212122121212211112221222112122211111111111111111111111111111", "positions_angstrom": [[3.377, 3.662, 5.993], [4.443, 4.417, 6.977], [7.248, 6.662, 9.109], [3.244, 0.384, 12.452], [5.074, 6.892, 21.943], [6.609, 4.343, 15.931], [4.053, 10.207, 8.441], [3.452, 9.07, 7.438], [10.32, 10.194, 5.806], [0.429, 7.787, 7.09], [9.6, 4.135, 7.304], [3.728, 8.224, 11.867], [4.688, 10.214, 9.917], [0.727, 4.237, 5.349], [5.338, 6.58, 13.82], [3.818, 0.635, 10.922], [9.145, 8.09, 12.969], [1.226, 7.245, 8.438], [0.24, 4.218, 8.423], [1.797, 4.646, 12.556], [5.361, 7.169, 6.921], [0.87, 9.965, 8.261], [9.397, 2.346, 5.315], [9.535, 8.656, 10.101], [0.687, 1.304, 10.113], [4.699, 8.564, 6.534], [8.085, 2.219, 10.405], [9.644, 3.925, 5.717], [10.428, 0.563, 8.936], [8.905, 6.626, 12.244], [9.236, 10.132, 9.474], [4.219, 6.012, 6.854], [7.773, 5.666, 7.948], [6.551, 6.678, 5.929], [1.413, 2.199, 11.248], [5.455, 2.717, 10.44], [10.002, 3.93, 9.81], [0.819, 9.331, 6.761], [3.874, 7.711, 17.058], [2.749, 7.837, 8.276], [1.814, 3.294, 6.196], [8.316, 7.765, 9.533], [1.999, 1.422, 12.531], [2.879, 6.9, 11.647], [6.57, 5.79, 13.09], [3.156, 5.411, 12.256], [6.019, 4.172, 6.584], [0.948, 5.666, 8.534], [6.599, 1.583, 10.818], [6.193, 0.31, 9.849], [9.992, 1.498, 7.683], [9.495, 8.997, 11.678], [1.41, 1.772, 5.785], [4.095, 3.552, 10.09], [2.364, 9.515, 6.31], [7.235, 5.285, 6.439], [4.962, 8.002, 12.993], [2.585, 2.957, 10.419], [0.429, 7.891, 9.729], [9.19, 3.21, 11.002], [7.666, 5.647, 11.939], [4.112, 3.984, 8.501], [5.928, 7.349, 8.449], [10.37, 1.303, 6.101], [7.002, 5.791, 10.472], [10.487, 2.797, 11.96], [1.483, 3.366, 7.793], [2.691, 9.343, 12.366], [4.613, 8.728, 10.596], [8.479, 4.213, 12.086], [4.145, 4.79, 11.127], [8.346, 4.826, 5.322], [8.761, 3.749, 21.222], [3.364, 5.281, 23.867], [10.363, 0.03, 23.864], [3.322, 1.597, 19.939], [6.862, 7.808, 23.677], [3.531, 6.997, 19.784], [5.821, 6.999, 15.271], [3.159, 7.863, 21.536], [6.884, 6.655, 20.072], [1.311, 9.047, 21.351], [9.505, 5.795, 14.929], [10.364, 3.807, 25.253], [9.614, 7.81, 16.475], [8.612, 2.513, 25.624], [5.221, 1.397, 21.955], [1.613, 1.143, 24.146], [10.356, 1.054, 20.179], [5.112, 7.765, 25.632], [3.364, 3.805, 25.25], [2.353, 4.077, 17.185], [5.115, 1.142, 24.147], [1.47, 9.523, 18.644], [5.113, 3.978, 21.669], [10.498, 7.939, 13.847], [3.362, 2.554, 23.663], [10.364, 2.547, 21.592], [6.92, 1.437, 19.92], [1.617, 4.953, 25.683], [3.363, 0.027, 23.861], [8.613, 6.399, 24.164], [1.612, 2.513, 25.617], [6.512, 9.523, 20.622], [3.169, 3.06, 21.381], [8.614, 10.21, 25.681], [10.364, 5.283, 23.871], [5.09, 0.439, 20.196], [10.362, 9.062, 25.259], [8.454, 0.069, 20.286], [7.945, 2.62, 17.541], [5.113, 2.512, 25.619], [10.356, 2.558, 23.666], [5.19, 5.441, 20.216], [5.114, 4.952, 25.682], [0.01, 8.302, 18.262], [10.354, 7.809, 23.678], [8.61, 7.766, 25.639], [1.686, 1.359, 22.03], [6.862, 2.556, 23.664], [1.13, 1.65, 17.669], [8.613, 1.146, 24.149], [6.889, 2.794, 21.453], [5.115, 6.394, 24.16], [6.865, 3.805, 25.252], [8.836, 9.04, 21.554], [3.664, 9.677, 20.849], [4.958, 9.917, 18.27], [1.79, 0.172, 20.228], [3.363, 9.061, 25.256], [6.865, 5.281, 23.869], [1.614, 10.208, 25.678], [10.381, 7.657, 21.62], [5.112, 10.208, 25.678], [1.61, 7.766, 25.631], [8.615, 4.954, 25.685], [3.101, 5.824, 18.203], [7.047, 7.875, 21.59], [6.863, 9.06, 25.258], [1.334, 3.805, 21.353], [1.613, 6.395, 24.161], [6.864, 0.028, 23.864], [3.361, 7.806, 23.675], [8.643, 6.521, 22.032], [8.498, 1.347, 22.045], [0.626, 7.165, 15.473], [9.028, 9.507, 18.745], [8.592, 5.37, 19.817], [10.148, 6.97, 19.724], [6.698, 4.071, 19.686], [1.615, 6.616, 22.064], [4.038, 5.642, 13.625], [6.729, 7.975, 17.527], [4.332, 0.463, 13.575], [7.874, 8.608, 13.779], [1.535, 5.801, 14.913], [0.078, 4.449, 13.711], [1.674, 8.474, 15.551], [10.319, 3.963, 18.348], [3.351, 4.481, 19.823], [0.203, 3.221, 15.558], [6.75, 1.028, 12.304], [7.791, 6.432, 16.009], [5.558, 9.705, 15.663], [5.019, 5.464, 18.093], [1.248, 6.676, 17.358], [7.931, 5.341, 17.809], [0.835, 3.227, 17.189], [5.276, 8.722, 17.047], [5.32, 2.801, 17.8], [6.701, 3.76, 17.561], [6.191, 9.974, 13.55]]}, "structure_after_r2SCAN": {"cell_angstrom": [10.5, 10.5, 31.0], "elements": "O Si Si Si O O O Si O O O Si Si O Si O Si Si Si O Si O O Si O O O Si Si O O O O O Si O O Si O O Si O O O O Si O O Si O O O O Si O Si O O O Si Si O O Si O O O O O O O O O O O O O O O Hf O O O Hf O O O Hf O O Hf O Hf O O O O Hf O O O Hf O O Hf O O Hf Hf Hf O O O Hf O Hf O O O O O Hf Hf Hf Hf O O O Hf Hf O O Hf O O O Hf Hf Hf O Hf O O O O Tc O Yb O O O O O O O O Yb O O O O O Yb O O O O Tc Tc O Tc Yb", "tags": "0011110000011011100100011010011000111010011111001101010011111000110111101221211111121212122121112112222112212112212122121212211112221222112122211111111111111111111111111111", "positions_angstrom": [[3.377, 3.662, 5.993], [4.443, 4.417, 6.977], [7.25, 6.664, 9.109], [3.245, 0.362, 12.437], [5.04, 6.896, 21.927], [6.646, 4.393, 15.9], [4.053, 10.207, 8.441], [3.452, 9.07, 7.438], [10.32, 10.194, 5.806], [0.429, 7.787, 7.09], [9.6, 4.135, 7.304], [3.742, 8.206, 11.852], [4.705, 10.201, 9.911], [0.727, 4.237, 5.349], [5.353, 6.59, 13.824], [3.838, 0.623, 10.919], [9.153, 8.073, 12.964], [1.226, 7.245, 8.438], [0.24, 4.218, 8.423], [1.827, 4.606, 12.57], [5.361, 7.169, 6.921], [0.87, 9.965, 8.261], [9.397, 2.346, 5.315], [9.538, 8.655, 10.103], [0.689, 1.315, 10.108], [4.699, 8.564, 6.534], [8.105, 2.197, 10.401], [9.644, 3.925, 5.717], [10.428, 0.563, 8.936], [8.912, 6.619, 12.228], [9.242, 10.135, 9.487], [4.219, 6.012, 6.854], [7.773, 5.666, 7.948], [6.551, 6.678, 5.929], [1.421, 2.201, 11.248], [5.475, 2.701, 10.415], [10.007, 3.927, 9.812], [0.819, 9.331, 6.761], [3.889, 7.708, 17.058], [2.749, 7.837, 8.276], [1.814, 3.294, 6.196], [8.318, 7.771, 9.53], [2.004, 1.404, 12.522], [2.907, 6.87, 11.648], [6.589, 5.803, 13.102], [3.181, 5.386, 12.274], [6.019, 4.172, 6.584], [0.948, 5.666, 8.534], [6.616, 1.571, 10.803], [6.209, 0.295, 9.84], [9.992, 1.498, 7.683], [9.513, 8.99, 11.683], [1.41, 1.772, 5.785], [4.11, 3.539, 10.086], [2.364, 9.515, 6.31], [7.235, 5.285, 6.439], [4.977, 8.001, 12.978], [2.6, 2.944, 10.418], [0.43, 7.889, 9.73], [9.197, 3.204, 11.001], [7.671, 5.639, 11.94], [4.112, 3.984, 8.501], [5.928, 7.349, 8.449], [10.37, 1.303, 6.101], [7.002, 5.803, 10.476], [10.492, 2.797, 11.962], [1.483, 3.366, 7.793], [2.694, 9.323, 12.339], [4.622, 8.714, 10.58], [8.453, 4.195, 12.068], [4.17, 4.754, 11.149], [8.346, 4.826, 5.322], [8.73, 3.74, 21.213], [3.329, 5.308, 23.83], [10.328, 0.057, 23.827], [3.299, 1.589, 19.93], [6.828, 7.835, 23.64], [3.498, 6.985, 19.782], [5.826, 7.029, 15.271], [3.124, 7.87, 21.517], [6.858, 6.652, 20.075], [1.288, 9.053, 21.339], [9.524, 5.75, 14.931], [10.329, 3.834, 25.216], [9.644, 7.812, 16.432], [8.577, 2.54, 25.588], [5.19, 1.395, 21.939], [1.578, 1.17, 24.11], [10.317, 1.038, 20.174], [5.077, 7.792, 25.596], [3.329, 3.832, 25.213], [2.326, 4.12, 17.206], [5.08, 1.169, 24.11], [1.407, 9.524, 18.64], [5.095, 3.968, 21.648], [10.49, 7.925, 13.868], [3.327, 2.581, 23.627], [10.333, 2.543, 21.564], [6.875, 1.439, 19.905], [1.582, 4.98, 25.647], [3.328, 0.054, 23.824], [8.578, 6.426, 24.127], [1.578, 2.54, 25.581], [6.475, 9.533, 20.63], [3.143, 3.061, 21.342], [8.579, 10.237, 25.644], [10.329, 5.31, 23.835], [5.058, 0.432, 20.199], [10.327, 9.089, 25.223], [8.412, 0.077, 20.265], [7.949, 2.658, 17.518], [5.078, 2.539, 25.582], [10.321, 2.585, 23.629], [5.174, 5.433, 20.215], [5.079, 4.979, 25.646], [-0.058, 8.329, 18.24], [10.319, 7.836, 23.641], [8.576, 7.794, 25.602], [1.648, 1.364, 22.001], [6.827, 2.583, 23.628], [1.184, 1.667, 17.737], [8.578, 1.173, 24.113], [6.864, 2.793, 21.428], [5.08, 6.421, 24.124], [6.83, 3.832, 25.215], [8.805, 9.037, 21.497], [3.628, 9.672, 20.816], [4.966, 9.92, 18.256], [1.758, 0.171, 20.219], [3.328, 9.088, 25.219], [6.83, 5.308, 23.832], [1.58, 10.235, 25.641], [10.354, 7.679, 21.596], [5.077, 10.235, 25.642], [1.576, 7.793, 25.594], [8.58, 4.981, 25.648], [3.121, 5.858, 18.19], [7.019, 7.884, 21.568], [6.828, 9.087, 25.222], [1.302, 3.787, 21.292], [1.578, 6.422, 24.124], [6.829, 0.055, 23.827], [3.326, 7.833, 23.639], [8.623, 6.541, 22.008], [8.462, 1.348, 22.016], [0.675, 7.136, 15.461], [8.974, 9.535, 18.706], [8.572, 5.38, 19.822], [10.104, 7.004, 19.7], [6.686, 4.078, 19.67], [1.578, 6.637, 22.041], [4.058, 5.643, 13.64], [6.712, 7.975, 17.51], [4.336, 0.428, 13.561], [7.874, 8.584, 13.772], [1.536, 5.732, 14.915], [0.118, 4.398, 13.771], [1.802, 8.369, 15.41], [10.308, 3.946, 18.371], [3.348, 4.479, 19.81], [0.21, 3.158, 15.605], [6.76, 1.02, 12.294], [7.808, 6.442, 15.993], [5.565, 9.724, 15.657], [5.015, 5.49, 18.099], [1.236, 6.715, 17.334], [7.937, 5.383, 17.802], [0.845, 3.222, 17.232], [5.277, 8.737, 17.033], [5.329, 2.846, 17.726], [6.711, 3.795, 17.529], [6.197, 9.976, 13.562]]}, "run_times": ["melt and quench of 2 cells with the learned potential PET-MAD, 64 runs (172 atoms): 3,918 to 6,129 s each on 4 vCPUs (AMD EPYC).", "r²SCAN relaxation in VASP, 125 runs (172 atoms): 1,512 to 23,569 s each on 16 vCPUs (AMD EPYC, Intel Xeon).", "HSE06 single point in VASP, 4 runs (172 atoms): 1,584 to 2,868 s each on 16 vCPUs (AMD EPYC).", "r²SCAN relaxation in VASP, with no result as it passed its time limit, 2 runs: 24,004 s each on 16 vCPUs (AMD EPYC)."]}